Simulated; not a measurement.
{"formula": "Na2ZrMo3O12", "space_group": "C2/c", "property": "refractive index and optical absorption", "method": {"name": "r²SCAN by independent particles, moved to HSE06's gap, without excitons, local fields, phonons or spin–orbit coupling", "program": "dft", "known_error": "In our tests on 54 crystals with direct gaps over 1.2 eV, it missed the refractive index measured below the gap by 3% on average, while Abbe numbers were about a quarter too high, and absorption near the edge was often only half the measured."}, "notes": ["The onsets share the error of HSE06's gap. In our tests on 35 oxides of early transition metals to which it gave over 4 eV, HSE06's gap was always wider than the measured one, mostly an edge of absorption, by 1.0 eV on average.", "The remaining notes are on the crystal's structure and ground state.", "A real form can lie above another if it is made at high pressure or temperature. DFT can also misrank two forms, as r²SCAN puts rutile above anatase, and hcp Co above bcc.", "In a wide-gap oxide of Ti, V, Nb, Ta, Mo or W, the gap in r²SCAN is typically 0 to 15% below the measured edge of absorption, by our tests."], "caution": "The crystal's structure or ground state is in some doubt; see the notes after the results.", "values": {"refractive_index_at_long_wavelengths": 2.12, "electronic_permittivity": 4.5, "refractive_index_at_589_nm": 2.19, "refractive_index_at_589_nm_by_polarisation": {"along b": 2.14, "at 38° from a": 2.2, "at 24° from c": 2.23}, "birefringence_at_long_wavelengths": 0.079, "birefringence_at_589_nm": 0.087, "abbe_number": 24, "onset_of_direct_absorption_at_1_per_μm_eV": 4.25, "onset_above_band_gap_eV": 0.07, "onset_of_direct_absorption_at_10_per_μm_eV": 4.68, "direct_absorption_at_589_nm_per_μm": 0, "efficiency_of_an_ideal_solar_cell_0.5_μm_thick_by_direct_absorption_percent": 0.0}, "structure": {"cell": {"a": 16.335, "b": 11.289, "c": 5.014, "beta": 103.74}, "sites": [["Na", "8f", 0.1625, 0.12, 0.407], ["Zr", "4e", 0, 0.3742, 0.25], ["Mo", "4e", 0, 0.8562, 0.25], ["Mo", "8f", 0.1633, 0.3933, 0.8945], ["O", "8f", 0.0493, 0.23, 0.5222], ["O", "8f", 0.0731, 0.462, 0.624], ["O", "8f", 0.0785, 0.0561, 0.9461], ["O", "8f", 0.103, 0.3092, 0.0868], ["O", "8f", 0.2184, 0.2957, 0.7441], ["O", "8f", 0.2323, 0.4705, 0.1626]], "relaxed_in": "r²SCAN", "starting_structure": "a calculated one from the Materials Project"}, "ground_state": {"method": "r²SCAN", "program": "dft", "energy_above_hull_meV_per_atom": 7, "magnetic_order": "none"}, "notes_on_the_results": {"notes": ["Every transition is moved up by 1.03 eV, which makes the least direct gap 4.25 eV, as in HSE06. The band gap in HSE06 is 4.18 eV, and without phonons nothing is absorbed between the two.", "The transition across r²SCAN's least direct gap, at Γ, is weak: its Kane energy 2|p|²/m is 0.01 eV, as a mean over polarisations. That is summed over the 2 transitions within about 0.03 eV of the lowest. The first transition at that point whose mean Kane energy is 1 eV or more lies 0.65 eV higher.", "Some polarisation reaches 1 per μm at 4.25 eV, and at 4.48 eV all of them do, a spread of 0.23 eV. The first polarisation lies along b and the last nearly perpendicular to the ab plane, 90° apart.", "Up to 11 eV, the mean ε₂, smoothed by 0.1 eV, has peaks of 6.2 at 5.9 eV, 4.9 at 7.1 eV and 6.4 at 9.9 eV.", "The remaining notes are on the crystal's structure and ground state.", "The crystal's relaxation moved far from the starting structure.", "The crystal lies 7 meV per atom above another structure of this formula, one built by analogy with a form of Na₂ThMo₃O₁₂, in space group C2/c too but with its atoms arranged differently."]}, "run_times": {"this_property": ["HSE06 single point with band energies (36 atoms, 12 k-points, bands at 6 k-points): 39 s on 16 vCPUs (AMD EPYC).", "r²SCAN single point with independent-particle optics (36 atoms, 40 k-points, 20-point k-mesh for the optics, 284 bands, k·p interpolation between the k-points): 52 s on 16 vCPUs (AMD EPYC).", "r²SCAN single point with independent-particle optics (36 atoms, 40 k-points, 1 k-point for the optics, 95 empty bands): 22 s on 16 vCPUs (AMD EPYC).", "Together these used 30 vCPU-minutes."]}}